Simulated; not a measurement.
{"material": "amorphous Ti₀.₇Si₀.₃O₁.₂₂N₀.₅₂ on Ge", "family": "amorphous insulators on silicon, germanium and other cubic channels", "design": {"channel": "Ge", "host": "Ti", "guest": "Si", "share": 0.3, "nitrogen": 0.3}, "what": "one periodic stack of amorphous Ti₀.₇Si₀.₃O₁.₂₂N₀.₅₂ and Ge(001), with two interfaces", "formula": "Ti35Ge88N30O71Si15", "method": "A stack is periodic, with two abrupt interfaces on Ge(001), and has no native oxide, interlayer, hydrogen or fixed charge. The insulator has just enough extra anions to take the electrons of the faces' cut bonds. The insulator was melted and quenched between the faces by the learned potential PET-MAD, with every mass set to 25 u, under restraints that keep the channel whole, its back bonds free of anions, the anions apart and the film unpolarised. Then r²SCAN relaxed it for up to about eight steps at one k-point, with the channel's inner planes held, and lined up the two sides by the potentials at their atoms. The insulator's edges are medians over 6 cells of the glass alone, which PET-MAD quenched and r²SCAN relaxed. They are from PBE0 with 1/ε∞ of exact exchange, in one snapshot of PET-MAD's zero-point and 300 K vibrations. The channel's edges are HSE06's at r²SCAN's lattice, with the valence edge raised as spin–orbit coupling raises r²SCAN's. The code is our DFT code, but for the channel's lattice and spin–orbit shift and the glass's ε∞, which are VASP's.", "check_against_measurements": {"summary": "This method failed its check, against internal photoemission from one group on 12 channels and photoemission from seven groups on silicon. Between channels, a change in the insulator's conduction edge over the channel's valence edge was 0.68 eV off (root mean square), where 0.5 was allowed and predicting no change gives 0.70. A change of insulator was 0.69 eV off for electrons, against 0.64, and 0.87 for holes, against 0.92. Without silica, both were about twice as far off as predicting no change. Against internal photoemission, the conduction edges of insulators other than silica lay 0.5 eV too low on silicon, on average, and 0.5 eV too high on germanium. Barriers for holes were 0.7 eV too high on average, and Al₂O₃'s and HfO₂'s on silicon 0.9 to 2.3 eV too high. Nine of the alloy channels weren't compared, SiGe among them. The channel's gap, which the barrier for electrons subtracts, is unchecked, as are the density, the permittivity and the bonds.", "properties": {}}, "caveats": ["The potential feels no long-range field, and it sets where the ions near the interface end up, and so the interface's dipole. Melting eight pairs again in r²SCAN moved their mean barriers by up to 0.7 eV, and the standard errors leave that out.", "A stack has a gap if r²SCAN gives it over 0.3 eV at its one k-point. The others are averaged in, and the mean is unsound if they are the majority.", "By our own rule, a cell is partly crystallised if its cations' strongest Bragg peak is over half a perfect crystal's. Glassy ones have 0.15 to 0.4 of it, and some lie between.", "The hybrid's gaps of these glasses can miss those of real films by about 2 eV either way. Silica's is 9.9 eV against a measured 8.9 (Afanas'ev and Stesmans, 2000)."], "this_stack": {"electron_barrier_ev": 1.516, "hole_barrier_ev": 1.775, "r2scan_gap_at_one_k_point_ev": 0.312}, "mean_of_all_stacks": {"electron_barrier_ev": 1.209, "hole_barrier_ev": 2.083, "percent_with_a_gap": 90.0}, "partly_crystallised": false, "strongest_bragg_peak_of_the_cations": 0.229, "mean_atom_of_the_channel_faces": {"bonds_to_insulator_anions": 1.875, "bonds_to_insulator_cations": 0.25, "bonds_along_the_face": 0.0, "share_with_under_four_bonds": 0.062}, "largest_force_left_ev_angstrom": 0.131, "quench_ps": 13.8, "structure_from_learned_potential": {"lattice_angstrom": [[11.361, 0.0, 0.0], [0.0, 11.361, 0.0], [0.0, 0.0, 31.272]], "sites_fractional": [["Ge", 0.0171, 0.0096, 0.458], ["Ge", 0.2317, 0.2266, 0.4549], ["Ge", 0.0113, 0.5245, 0.4505], ["Ge", 0.2173, 0.7301, 0.4495], ["Ge", 0.5186, 0.0271, 0.4506], ["Ge", 0.7293, 0.2251, 0.4654], ["Ge", 0.5383, 0.511, 0.454], ["Ge", 0.7482, 0.7344, 0.4528], ["Ge", 0.1233, 0.3732, 0.411], ["Ge", 0.3733, 0.1293, 0.4065], ["Ge", 0.1182, 0.8779, 0.406], ["Ge", 0.3786, 0.6201, 0.4129], ["Ge", 0.6388, 0.3667, 0.41], ["Ge", 0.8751, 0.1253, 0.4145], ["Ge", 0.6268, 0.8722, 0.4094], ["Ge", 0.874, 0.6271, 0.404], ["Ge", 0.996, 0.2491, 0.3658], ["Ge", 0.251, 0.9989, 0.3629], ["Ge", 0.9985, 0.7528, 0.3612], ["Ge", 0.2524, 0.4976, 0.3657], ["Ge", 0.5023, 0.2542, 0.3638], ["Ge", 0.7523, 0.0015, 0.3657], ["Ge", 0.4971, 0.7493, 0.3651], ["Ge", 0.7509, 0.4958, 0.3625], ["Ge", 0.125, 0.125, 0.3179], ["Ge", 0.375, 0.375, 0.3179], ["Ge", 0.125, 0.625, 0.3179], ["Ge", 0.375, 0.875, 0.3179], ["Ge", 0.625, 0.125, 0.3179], ["Ge", 0.875, 0.375, 0.3179], ["Ge", 0.625, 0.625, 0.3179], ["Ge", 0.875, 0.875, 0.3179], ["Ge", 0.0, 0.0, 0.2725], ["Ge", 0.25, 0.25, 0.2725], ["Ge", 0.0, 0.5, 0.2725], ["Ge", 0.25, 0.75, 0.2725], ["Ge", 0.5, 0.0, 0.2725], ["Ge", 0.75, 0.25, 0.2725], ["Ge", 0.5, 0.5, 0.2725], ["Ge", 0.75, 0.75, 0.2725], ["Ge", 0.125, 0.375, 0.2271], ["Ge", 0.375, 0.125, 0.2271], ["Ge", 0.125, 0.875, 0.2271], ["Ge", 0.375, 0.625, 0.2271], ["Ge", 0.625, 0.375, 0.2271], ["Ge", 0.875, 0.125, 0.2271], ["Ge", 0.625, 0.875, 0.2271], ["Ge", 0.875, 0.625, 0.2271], ["Ge", 0.0, 0.25, 0.1816], ["Ge", 0.25, 0.0, 0.1816], ["Ge", 0.0, 0.75, 0.1816], ["Ge", 0.25, 0.5, 0.1816], ["Ge", 0.5, 0.25, 0.1816], ["Ge", 0.75, 0.0, 0.1816], ["Ge", 0.5, 0.75, 0.1816], ["Ge", 0.75, 0.5, 0.1816], ["Ge", 0.125, 0.125, 0.1362], ["Ge", 0.375, 0.375, 0.1362], ["Ge", 0.125, 0.625, 0.1362], ["Ge", 0.375, 0.875, 0.1362], ["Ge", 0.625, 0.125, 0.1362], ["Ge", 0.875, 0.375, 0.1362], ["Ge", 0.625, 0.625, 0.1362], ["Ge", 0.875, 0.875, 0.1362], ["Ge", 0.0088, 0.9932, 0.0904], ["Ge", 0.2535, 0.2463, 0.0893], ["Ge", 0.0004, 0.5039, 0.0902], ["Ge", 0.2441, 0.7503, 0.0892], ["Ge", 0.5007, 0.0041, 0.0891], ["Ge", 0.7449, 0.2474, 0.0916], ["Ge", 0.5011, 0.4998, 0.0897], ["Ge", 0.7516, 0.7467, 0.09], ["Ge", 0.1134, 0.3642, 0.0472], ["Ge", 0.3789, 0.1271, 0.0399], ["Ge", 0.1244, 0.8699, 0.0388], ["Ge", 0.3693, 0.6239, 0.0449], ["Ge", 0.6206, 0.3683, 0.0442], ["Ge", 0.8712, 0.1137, 0.0517], ["Ge", 0.624, 0.8714, 0.0466], ["Ge", 0.8786, 0.6267, 0.0426], ["Ge", 0.9549, 0.2598, 0.0051], ["Ge", 0.263, 0.9898, 0.9952], ["Ge", 0.9762, 0.7656, 0.9891], ["Ge", 0.2653, 0.4664, 0.0073], ["Ge", 0.4819, 0.2756, 0.9897], ["Ge", 0.7735, 0.9751, 0.0044], ["Ge", 0.4757, 0.7731, 0.0021], ["Ge", 0.7674, 0.4766, 0.0038], ["Ti", 0.4694, 0.7974, 0.8134], ["Si", 0.4129, 0.488, 0.6954], ["O", 0.4783, 0.7669, 0.7509], ["O", 0.0214, 0.7133, 0.9368], ["N", 0.8689, 0.3775, 0.9775], ["N", 0.9562, 0.4363, 0.775], ["N", 0.4006, 0.0054, 0.7176], ["Ti", 0.2768, 0.3791, 0.9142], ["O", 0.1842, 0.5984, 0.7799], ["O", 0.4496, 0.3115, 0.5709], ["O", 0.6723, 0.8897, 0.5294], ["O", 0.1501, 0.1027, 0.7687], ["Ti", 0.33, 0.8546, 0.5409], ["O", 0.9714, 0.0268, 0.8959], ["O", 0.9803, 0.5629, 0.6912], ["Ti", 0.2623, 0.9572, 0.7529], ["Si", 0.7694, 0.5311, 0.8765], ["N", 0.347, 0.9202, 0.8048], ["O", 0.3881, 0.8944, 0.9799], ["Ti", 0.2315, 0.924, 0.8461], ["Ti", 0.4034, 0.6223, 0.5593], ["Si", 0.8142, 0.6122, 0.5908], ["O", 0.4466, 0.9804, 0.4994], ["O", 0.2508, 0.8227, 0.4917], ["O", 0.1148, 0.6265, 0.471], ["Ti", 0.6227, 0.7175, 0.5268], ["Si", 0.8932, 0.049, 0.6195], ["O", 0.6166, 0.1256, 0.5759], ["N", 0.3581, 0.2229, 0.77], ["O", 0.6429, 0.7661, 0.8022], ["O", 0.5789, 0.6318, 0.5727], ["Si", 0.0204, 0.5912, 0.9086], ["Ti", 0.5674, 0.6447, 0.6408], ["Ti", 0.2076, 0.1314, 0.5336], ["N", 0.3542, 0.3716, 0.9735], ["O", 0.787, 0.3029, 0.5108], ["O", 0.1846, 0.4871, 0.6287], ["O", 0.7264, 0.6306, 0.6313], ["Ti", 0.4749, 0.3495, 0.7716], ["N", 0.772, 0.585, 0.8261], ["Ti", 0.1857, 0.3609, 0.6669], ["N", 0.1279, 0.7288, 0.6559], ["O", 0.6587, 0.9967, 0.7294], ["N", 0.6869, 0.4491, 0.7512], ["N", 0.0564, 0.576, 0.8547], ["Si", 0.8508, 0.0351, 0.869], ["Ti", 0.787, 0.0809, 0.7134], ["O", 0.7679, 0.6942, 0.7375], ["O", 0.2587, 0.7992, 0.7286], ["N", 0.6393, 0.6228, 0.4764], ["O", 0.7951, 0.0521, 0.658], ["O", 0.5509, 0.8194, 0.8681], ["N", 0.7541, 0.1511, 0.8862], ["Ti", 0.2422, 0.6128, 0.8407], ["Ti", 0.537, 0.2268, 0.6096], ["N", 0.5225, 0.7401, 0.9485], ["O", 0.7642, 0.2695, 0.8109], ["Ti", 0.9947, 0.0039, 0.7768], ["Ti", 0.0545, 0.5321, 0.7417], ["O", 0.5107, 0.5165, 0.911], ["N", 0.4149, 0.491, 0.7514], ["N", 0.6225, 0.1157, 0.484], ["Si", 0.8686, 0.4057, 0.5324], ["O", 0.7973, 0.7113, 0.5528], ["O", 0.251, 0.9929, 0.5543], ["O", 0.6644, 0.5597, 0.9728], ["N", 0.9352, 0.9299, 0.4975], ["O", 0.3326, 0.8913, 0.8922], ["O", 0.4671, 0.9352, 0.5795], ["O", 0.418, 0.5869, 0.6176], ["O", 0.2007, 0.0899, 0.8545], ["O", 0.8835, 0.54, 0.9088], ["O", 0.1789, 0.7577, 0.8552], ["O", 0.4623, 0.745, 0.5198], ["Ti", 0.9838, 0.3527, 0.9267], ["Si", 0.6495, 0.1238, 0.926], ["Ti", 0.8086, 0.3497, 0.764], ["O", 0.3331, 0.4913, 0.5357], ["Ti", 0.2292, 0.1964, 0.8071], ["O", 0.9506, 0.1148, 0.7278], ["N", 0.2869, 0.7259, 0.5755], ["N", 0.1958, 0.0427, 0.9488], ["O", 0.7177, 0.0806, 0.9687], ["Si", 0.0099, 0.2579, 0.5951], ["O", 0.8977, 0.0562, 0.8192], ["O", 0.8787, 0.9087, 0.7479], ["O", 0.0449, 0.292, 0.6442], ["O", 0.5743, 0.248, 0.9397], ["O", 0.8974, 0.7767, 0.8403], ["O", 0.7613, 0.9229, 0.8715], ["O", 0.2823, 0.5163, 0.884], ["Ti", 0.1028, 0.1189, 0.9134], ["Ti", 0.5309, 0.8947, 0.7179], ["N", 0.0063, 0.2088, 0.9544], ["N", 0.7076, 0.3966, 0.8835], ["O", 0.022, 0.0421, 0.6412], ["O", 0.2879, 0.8904, 0.6473], ["O", 0.5006, 0.4012, 0.4929], ["O", 0.2248, 0.1902, 0.6858], ["O", 0.9244, 0.4858, 0.4947], ["Ti", 0.6912, 0.6051, 0.7769], ["O", 0.1495, 0.2895, 0.9033], ["Si", 0.591, 0.6168, 0.934], ["O", 0.9102, 0.777, 0.6803], ["O", 0.0868, 0.4877, 0.9367], ["N", 0.3045, 0.2561, 0.5067], ["Ti", 0.7262, 0.7748, 0.8515], ["O", 0.7956, 0.4881, 0.5659], ["O", 0.5214, 0.3792, 0.8277], ["O", 0.6923, 0.6477, 0.8967], ["N", 0.5553, 0.5172, 0.6784], ["O", 0.6439, 0.3086, 0.6387], ["N", 0.1287, 0.9551, 0.7082], ["N", 0.5267, 0.2759, 0.7184], ["N", 0.099, 0.8974, 0.8014], ["O", 0.8667, 0.9407, 0.5882], ["N", 0.3219, 0.6086, 0.6907], ["Si", 0.3951, 0.3645, 0.5266], ["Ti", 0.6397, 0.3674, 0.6946], ["Ti", 0.5725, 0.0171, 0.537], ["Ti", 0.2544, 0.628, 0.6334], ["O", 0.9884, 0.7033, 0.7591], ["Ti", 0.433, 0.9486, 0.6371], ["Ti", 0.0838, 0.1008, 0.6903], ["O", 0.1266, 0.196, 0.5763], ["O", 0.8669, 0.8742, 0.9765], ["O", 0.7695, 0.2493, 0.7175], ["O", 0.9445, 0.6333, 0.6111], ["Ti", 0.3878, 0.1794, 0.7093], ["Si", 0.8845, 0.7728, 0.7313], ["O", 0.356, 0.3666, 0.6737], ["Ti", 0.473, 0.8837, 0.9146], ["Ti", 0.0337, 0.7435, 0.8177], ["O", 0.1467, 0.4162, 0.7175], ["O", 0.9775, 0.3589, 0.5609], ["Ti", 0.3386, 0.6472, 0.7513], ["O", 0.3896, 0.2952, 0.8902], ["O", 0.1639, 0.3387, 0.8159], ["N", 0.9334, 0.3264, 0.8675], ["Ti", 0.5341, 0.3767, 0.8842], ["N", 0.531, 0.8297, 0.6629], ["O", 0.8938, 0.1733, 0.5943], ["O", 0.5486, 0.0274, 0.916], ["Si", 0.7886, 0.2837, 0.8624], ["Ti", 0.841, 0.8711, 0.5368], ["N", 0.3853, 0.6644, 0.8166], ["Si", 0.1929, 0.8395, 0.6824], ["O", 0.454, 0.1201, 0.6445], ["Ti", 0.0286, 0.4175, 0.8297], ["Si", 0.9902, 0.6741, 0.658], ["N", 0.128, 0.1141, 0.4793]]}, "structure_after_r2scan": {"lattice_angstrom": [[11.361, 0.0, 0.0], [0.0, 11.361, 0.0], [0.0, 0.0, 31.272]], "sites_fractional": [["Ge", 0.0172, 0.0112, 0.4593], ["Ge", 0.2311, 0.2285, 0.4561], ["Ge", 0.01, 0.5272, 0.4509], ["Ge", 0.2171, 0.7324, 0.4503], ["Ge", 0.5201, 0.0298, 0.4518], ["Ge", 0.726, 0.23, 0.4659], ["Ge", 0.538, 0.5109, 0.4559], ["Ge", 0.7489, 0.7362, 0.4558], ["Ge", 0.1228, 0.3745, 0.4113], ["Ge", 0.3727, 0.1297, 0.4073], ["Ge", 0.1171, 0.8793, 0.406], ["Ge", 0.3787, 0.6212, 0.4132], ["Ge", 0.6362, 0.3697, 0.4093], ["Ge", 0.874, 0.127, 0.4142], ["Ge", 0.6267, 0.8731, 0.4104], ["Ge", 0.8703, 0.6297, 0.4046], ["Ge", 0.9963, 0.2494, 0.3658], ["Ge", 0.251, 0.9993, 0.3632], ["Ge", 0.9981, 0.7523, 0.3616], ["Ge", 0.2525, 0.4986, 0.3659], ["Ge", 0.5019, 0.253, 0.3639], ["Ge", 0.7514, 0.0011, 0.3659], ["Ge", 0.4986, 0.7506, 0.3657], ["Ge", 0.7518, 0.4963, 0.3625], ["Ge", 0.125, 0.125, 0.3179], ["Ge", 0.375, 0.375, 0.3179], ["Ge", 0.125, 0.625, 0.3179], ["Ge", 0.375, 0.875, 0.3179], ["Ge", 0.625, 0.125, 0.3179], ["Ge", 0.875, 0.375, 0.3179], ["Ge", 0.625, 0.625, 0.3179], ["Ge", 0.875, 0.875, 0.3179], ["Ge", 0.0, 0.0, 0.2725], ["Ge", 0.25, 0.25, 0.2725], ["Ge", 0.0, 0.5, 0.2725], ["Ge", 0.25, 0.75, 0.2725], ["Ge", 0.5, 0.0, 0.2725], ["Ge", 0.75, 0.25, 0.2725], ["Ge", 0.5, 0.5, 0.2725], ["Ge", 0.75, 0.75, 0.2725], ["Ge", 0.125, 0.375, 0.2271], ["Ge", 0.375, 0.125, 0.2271], ["Ge", 0.125, 0.875, 0.2271], ["Ge", 0.375, 0.625, 0.2271], ["Ge", 0.625, 0.375, 0.2271], ["Ge", 0.875, 0.125, 0.2271], ["Ge", 0.625, 0.875, 0.2271], ["Ge", 0.875, 0.625, 0.2271], ["Ge", 0.0, 0.25, 0.1816], ["Ge", 0.25, 0.0, 0.1816], ["Ge", 0.0, 0.75, 0.1816], ["Ge", 0.25, 0.5, 0.1816], ["Ge", 0.5, 0.25, 0.1816], ["Ge", 0.75, 0.0, 0.1816], ["Ge", 0.5, 0.75, 0.1816], ["Ge", 0.75, 0.5, 0.1816], ["Ge", 0.125, 0.125, 0.1362], ["Ge", 0.375, 0.375, 0.1362], ["Ge", 0.125, 0.625, 0.1362], ["Ge", 0.375, 0.875, 0.1362], ["Ge", 0.625, 0.125, 0.1362], ["Ge", 0.875, 0.375, 0.1362], ["Ge", 0.625, 0.625, 0.1362], ["Ge", 0.875, 0.875, 0.1362], ["Ge", 0.0101, 0.9922, 0.0912], ["Ge", 0.2553, 0.2474, 0.089], ["Ge", 0.0014, 0.5036, 0.0907], ["Ge", 0.245, 0.7493, 0.0898], ["Ge", 0.5002, 0.005, 0.0898], ["Ge", 0.7448, 0.2472, 0.0921], ["Ge", 0.5022, 0.4982, 0.0901], ["Ge", 0.7525, 0.747, 0.0905], ["Ge", 0.1093, 0.3615, 0.0468], ["Ge", 0.3804, 0.1278, 0.0396], ["Ge", 0.1269, 0.8713, 0.0395], ["Ge", 0.3721, 0.6249, 0.0454], ["Ge", 0.6233, 0.3696, 0.0441], ["Ge", 0.8722, 0.1134, 0.053], ["Ge", 0.6239, 0.8726, 0.0475], ["Ge", 0.8795, 0.6273, 0.0431], ["Ge", 0.9518, 0.2562, 0.005], ["Ge", 0.2647, 0.9899, 0.9964], ["Ge", 0.9766, 0.7687, 0.9912], ["Ge", 0.2696, 0.4599, 0.0106], ["Ge", 0.4846, 0.2776, 0.9905], ["Ge", 0.7731, 0.9772, 0.0059], ["Ge", 0.4777, 0.7748, 0.0032], ["Ge", 0.7709, 0.4775, 0.0049], ["Ti", 0.4693, 0.8015, 0.8151], ["Si", 0.4109, 0.4956, 0.6963], ["O", 0.4754, 0.776, 0.7528], ["O", 0.0225, 0.7157, 0.9393], ["N", 0.8708, 0.3769, 0.9785], ["N", 0.9531, 0.4434, 0.7761], ["N", 0.3949, 0.0165, 0.7211], ["Ti", 0.2802, 0.3777, 0.9143], ["O", 0.1808, 0.6064, 0.782], ["O", 0.4472, 0.3114, 0.5718], ["O", 0.6713, 0.8961, 0.5305], ["O", 0.1537, 0.1084, 0.7712], ["Ti", 0.3301, 0.8598, 0.5405], ["O", 0.9721, 0.0265, 0.8964], ["O", 0.9759, 0.5684, 0.6921], ["Ti", 0.2595, 0.9622, 0.7559], ["Si", 0.7728, 0.533, 0.8787], ["N", 0.3481, 0.9279, 0.8072], ["O", 0.3901, 0.8955, 0.9813], ["Ti", 0.2326, 0.9268, 0.8486], ["Ti", 0.4044, 0.6291, 0.5604], ["Si", 0.8128, 0.6171, 0.5921], ["O", 0.445, 0.9861, 0.5001], ["O", 0.2475, 0.8301, 0.4912], ["O", 0.1138, 0.6294, 0.471], ["Ti", 0.6229, 0.7224, 0.5276], ["Si", 0.8868, 0.0567, 0.6224], ["O", 0.618, 0.1285, 0.577], ["N", 0.3591, 0.2377, 0.7722], ["O", 0.6426, 0.7628, 0.8039], ["O", 0.5784, 0.6356, 0.5731], ["Si", 0.0226, 0.5939, 0.911], ["Ti", 0.5667, 0.6495, 0.6429], ["Ti", 0.2027, 0.1346, 0.5348], ["N", 0.3547, 0.3707, 0.9744], ["O", 0.7845, 0.3094, 0.5104], ["O", 0.1861, 0.4974, 0.6297], ["O", 0.7249, 0.6343, 0.6325], ["Ti", 0.4804, 0.3632, 0.773], ["N", 0.7748, 0.5884, 0.8285], ["Ti", 0.1827, 0.3691, 0.6682], ["N", 0.1247, 0.7354, 0.6579], ["O", 0.6548, 0.0058, 0.7328], ["N", 0.6824, 0.4513, 0.7537], ["N", 0.0565, 0.5797, 0.8568], ["Si", 0.8511, 0.0368, 0.8697], ["Ti", 0.7866, 0.0822, 0.7169], ["O", 0.769, 0.7, 0.7394], ["O", 0.2553, 0.8059, 0.7301], ["N", 0.6358, 0.6236, 0.4779], ["O", 0.7896, 0.0543, 0.6612], ["O", 0.5519, 0.8209, 0.8694], ["N", 0.756, 0.1534, 0.8876], ["Ti", 0.2415, 0.6163, 0.8422], ["Ti", 0.5353, 0.2276, 0.6106], ["N", 0.5278, 0.7437, 0.95], ["O", 0.7646, 0.2744, 0.8128], ["Ti", 0.9968, 0.0098, 0.778], ["Ti", 0.0514, 0.5402, 0.7424], ["O", 0.5124, 0.5212, 0.9131], ["N", 0.4132, 0.4985, 0.7521], ["N", 0.6221, 0.12, 0.484], ["Si", 0.8659, 0.4119, 0.5325], ["O", 0.7951, 0.718, 0.5551], ["O", 0.2533, 0.9993, 0.5555], ["O", 0.6666, 0.5612, 0.9747], ["N", 0.934, 0.9355, 0.499], ["O", 0.3346, 0.8922, 0.8945], ["O", 0.4664, 0.937, 0.5797], ["O", 0.4178, 0.6014, 0.6198], ["O", 0.2023, 0.0936, 0.8566], ["O", 0.8862, 0.5412, 0.9115], ["O", 0.1784, 0.7621, 0.8569], ["O", 0.4603, 0.75, 0.5205], ["Ti", 0.9882, 0.3553, 0.9281], ["Si", 0.6525, 0.1269, 0.9277], ["Ti", 0.8068, 0.3527, 0.7653], ["O", 0.338, 0.4956, 0.5368], ["Ti", 0.2316, 0.2027, 0.8096], ["O", 0.9521, 0.1255, 0.7308], ["N", 0.2862, 0.7333, 0.5757], ["N", 0.1956, 0.0414, 0.9499], ["O", 0.7218, 0.0867, 0.9706], ["Si", 0.0033, 0.2638, 0.596], ["O", 0.8973, 0.061, 0.8201], ["O", 0.8761, 0.9187, 0.7476], ["O", 0.0429, 0.3058, 0.6435], ["O", 0.576, 0.2504, 0.941], ["O", 0.8983, 0.7794, 0.8395], ["O", 0.7621, 0.9245, 0.8721], ["O", 0.2833, 0.5156, 0.8845], ["Ti", 0.103, 0.1179, 0.9146], ["Ti", 0.5249, 0.9072, 0.7204], ["N", 0.003, 0.2075, 0.9541], ["N", 0.7098, 0.3991, 0.8858], ["O", 0.0161, 0.0502, 0.6439], ["O", 0.2823, 0.9006, 0.6497], ["O", 0.4986, 0.3966, 0.4927], ["O", 0.2193, 0.2003, 0.6878], ["O", 0.9205, 0.4935, 0.4949], ["Ti", 0.6954, 0.6083, 0.7789], ["O", 0.1509, 0.2894, 0.9062], ["Si", 0.5953, 0.6199, 0.9359], ["O", 0.9063, 0.7835, 0.6807], ["O", 0.0905, 0.4908, 0.939], ["N", 0.2994, 0.2602, 0.5084], ["Ti", 0.7292, 0.7749, 0.8526], ["O", 0.7948, 0.4935, 0.5666], ["O", 0.5227, 0.3985, 0.8292], ["O", 0.6971, 0.6504, 0.8991], ["N", 0.5546, 0.5224, 0.68], ["O", 0.6416, 0.3105, 0.6396], ["N", 0.1229, 0.9607, 0.7114], ["N", 0.5242, 0.2824, 0.7192], ["N", 0.1012, 0.9036, 0.803], ["O", 0.8612, 0.9509, 0.5897], ["N", 0.3215, 0.6171, 0.6923], ["Si", 0.3941, 0.3661, 0.5276], ["Ti", 0.6388, 0.369, 0.6951], ["Ti", 0.5688, 0.0187, 0.5395], ["Ti", 0.2526, 0.6378, 0.6347], ["O", 0.9899, 0.7137, 0.7588], ["Ti", 0.4286, 0.9551, 0.6376], ["Ti", 0.0811, 0.1068, 0.6927], ["O", 0.1147, 0.1923, 0.5769], ["O", 0.8655, 0.8749, 0.9785], ["O", 0.7676, 0.2529, 0.719], ["O", 0.9434, 0.6382, 0.612], ["Ti", 0.3815, 0.19, 0.7128], ["Si", 0.8834, 0.7815, 0.7319], ["O", 0.3523, 0.3752, 0.6752], ["Ti", 0.4764, 0.8859, 0.916], ["Ti", 0.0364, 0.7482, 0.8181], ["O", 0.1449, 0.4248, 0.7191], ["O", 0.9749, 0.3613, 0.5599], ["Ti", 0.3361, 0.6575, 0.7522], ["O", 0.3938, 0.2959, 0.8902], ["O", 0.1612, 0.3424, 0.8185], ["N", 0.9356, 0.3305, 0.869], ["Ti", 0.5365, 0.3837, 0.8851], ["N", 0.5268, 0.8429, 0.665], ["O", 0.8849, 0.1829, 0.5983], ["O", 0.5527, 0.029, 0.9184], ["Si", 0.7908, 0.2867, 0.8642], ["Ti", 0.8395, 0.8777, 0.5387], ["N", 0.3837, 0.6698, 0.8179], ["Si", 0.1878, 0.8475, 0.6843], ["O", 0.4515, 0.1233, 0.6455], ["Ti", 0.0259, 0.4239, 0.8305], ["Si", 0.987, 0.6799, 0.6591], ["N", 0.1276, 0.1164, 0.4795]]}, "definitions": "The barrier for holes is the channel's valence edge less the insulator's, and that for electrons is the insulator's conduction edge less the channel's. By our own rule, the glass's valence edge passes over one filled level for every 20 anions, which in oxides usually puts it 0.2 to 0.7 eV under the highest, and with nitrogen can put it further. Its conduction edge passes over up to as many empty levels that are spread over fewer than ten atoms.", "run_times": ["r²SCAN and HSE06 on the channel's crystal in our DFT code (8 atoms): 44 s on 16 vCPUs (Intel Xeon).", "melt, quench and vibrations of the glass with PET-MAD, 6 runs (110 atoms): 1,357 to 1,511 s each on 4 vCPUs (Intel Xeon).", "r²SCAN relaxation of the glass in our DFT code, 6 runs (110 atoms): 198 to 431 s each on 16 vCPUs (AMD EPYC, Intel Xeon).", "levels of the glass in our DFT code, once with HSE06 and twice with dielectric-dependent PBE0, 6 runs (110 atoms): 346 to 658 s each on 16 vCPUs (AMD EPYC, Intel Xeon).", "melt and quench of the insulator on the channel with PET-MAD, 10 runs (239 atoms): 668 to 1,342 s each on 16 vCPUs (AMD EPYC, Intel Xeon).", "r²SCAN relaxation of the stack in our DFT code, 10 runs (239 atoms): 258 to 755 s each on 16 vCPUs (AMD EPYC, Intel Xeon)."]}